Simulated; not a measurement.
{"series": "Ions by the loss of SiMe3 from MH2(SiMe3), in the gas", "what_changes": "the central atom, M", "about": "These values are gathered from the members' own records, and the series may have further members that aren't given here. A pair of members is compared in the methods that have both. The methods disagree on it if two put it in opposite orders, each by more than any stated margin, and it's otherwise too close to tell if one is within that margin. Signs are counted likewise. A percentage is null where the mean size is within the margin. Agreement between methods doesn't show that they're right.", "quantities": [{"quantity": "the threshold at 0 K of dissociative attachment, with the electron on what is lost, in eV", "methods_and_checks": ["A threshold is the least energy that an electron has to bring for the parts at rest, with no barrier or resonance calculated, and a negative one means that the step gives out energy. Single points in PySCF, in a triple-zeta basis with diffuse functions (quadruple zeta for CCSD(T)), on ωB97X-D3(BJ) structures, with a shared spin–orbit shift and, unless the value is vertical, zero-point energy. A member may never have been made. Each ion has the lowest form that any start reached. Other isomers weren't searched for, and may lie lower. Thresholds of attachment aren't checked against measurements."], "members": [{"member": "e⁻ + BH2(SiMe3) → BH2 + SiMe3⁻", "ωB97M-V": 2.87, "PBE0-D3(BJ)": 2.87, "r²SCAN-D4": 2.75, "B2GP-PLYP-D3(BJ)": 2.85, "CCSD(T)": 2.8}, {"member": "e⁻ + AlH2(SiMe3) → AlH2 + SiMe3⁻", "ωB97M-V": 2.06, "PBE0-D3(BJ)": 2.08, "r²SCAN-D4": 1.99, "B2GP-PLYP-D3(BJ)": 2.11, "CCSD(T)": 2.04}, {"member": "e⁻ + GaH2(SiMe3) → GaH2 + SiMe3⁻", "ωB97M-V": 2.06, "PBE0-D3(BJ)": 2.14, "r²SCAN-D4": 2.08, "B2GP-PLYP-D3(BJ)": 2.2, "CCSD(T)": 2.06}, {"member": "e⁻ + InH2(SiMe3) → InH2 + SiMe3⁻", "ωB97M-V": 1.81, "PBE0-D3(BJ)": 1.87, "r²SCAN-D4": 1.77, "B2GP-PLYP-D3(BJ)": 1.94, "CCSD(T)": 1.78}, {"member": "e⁻ + SiH2(SiMe3) → SiH2 + SiMe3⁻", "ωB97M-V": 1.53, "PBE0-D3(BJ)": 2.0, "r²SCAN-D4": 2.07, "B2GP-PLYP-D3(BJ)": 1.82, "CCSD(T)": 1.62}, {"member": "e⁻ + PH2(SiMe3) → PH2 + SiMe3⁻", "ωB97M-V": 2.37, "PBE0-D3(BJ)": 2.42, "r²SCAN-D4": 2.33, "B2GP-PLYP-D3(BJ)": 2.39, "CCSD(T)": 2.3}, {"member": "e⁻ + AsH2(SiMe3) → AsH2 + SiMe3⁻", "ωB97M-V": 2.07, "PBE0-D3(BJ)": 2.19, "r²SCAN-D4": 2.12, "B2GP-PLYP-D3(BJ)": 2.17, "CCSD(T)": 2.01}, {"member": "e⁻ + SbH2(SiMe3) → SbH2 + SiMe3⁻", "ωB97M-V": 1.73, "PBE0-D3(BJ)": 1.87, "r²SCAN-D4": 1.76, "B2GP-PLYP-D3(BJ)": 1.84, "CCSD(T)": 1.66}], "agreement": {"margin": 0.05, "all methods": {"on_each_member's_sign": {"agree": 8, "disagree": 0}, "on_each_pair's_order": {"agree": 19, "disagree": 3, "too_close_to_tell": 6}}, "PBE0-D3(BJ) against ωB97M-V": {"on_each_member's_sign": {"agree": 8, "disagree": 0}, "on_each_pair's_order": {"agree": 22, "disagree": 2, "too_close_to_tell": 4}, "mean_difference": 0.118, "mean_absolute_difference_as_percent_of_the_mean_size": 5.7, "mean_absolute_difference_in_changes_between_members_as_percent_of_their_mean_size": 30.8}, "r²SCAN-D4 against ωB97M-V": {"on_each_member's_sign": {"agree": 8, "disagree": 0}, "on_each_pair's_order": {"agree": 19, "disagree": 3, "too_close_to_tell": 6}, "mean_difference": 0.0462, "mean_absolute_difference_as_percent_of_the_mean_size": 5.5, "mean_absolute_difference_in_changes_between_members_as_percent_of_their_mean_size": 41.1}, "B2GP-PLYP-D3(BJ) against ωB97M-V": {"on_each_member's_sign": {"agree": 8, "disagree": 0}, "on_each_pair's_order": {"agree": 24, "disagree": 0, "too_close_to_tell": 4}, "mean_difference": 0.103, "mean_absolute_difference_as_percent_of_the_mean_size": 5.2, "mean_absolute_difference_in_changes_between_members_as_percent_of_their_mean_size": 22.6}, "CCSD(T) against ωB97M-V": {"on_each_member's_sign": {"agree": 8, "disagree": 0}, "on_each_pair's_order": {"agree": 24, "disagree": 0, "too_close_to_tell": 4}, "mean_difference": -0.0288, "mean_absolute_difference_as_percent_of_the_mean_size": 2.5, "mean_absolute_difference_in_changes_between_members_as_percent_of_their_mean_size": 12.4}}}, {"quantity": "the threshold at 0 K of dissociative ionisation, in eV", "methods_and_checks": ["A threshold is the least energy that an electron has to bring for the parts at rest, with no barrier or resonance calculated, and a negative one means that the step gives out energy. Single points in PySCF, in a triple-zeta basis with diffuse functions (quadruple zeta for CCSD(T)), on ωB97X-D3(BJ) structures, with a shared spin–orbit shift and, unless the value is vertical, zero-point energy. A member may never have been made. Each ion has the lowest form that any start reached. Other isomers weren't searched for, and may lie lower. The check that follows covers only the members that are marked as within it. On 16 measured thresholds of dissociative ionisation (of halomethanes, three hydrides and three carbonyls), ωB97M-V is off by a mean of 0.25 eV (2.1%), which passes the limit of 3% that was set beforehand, as do its trends."], "members": [{"member": "e⁻ + BH2(SiMe3) → BH2⁺ + SiMe3 + 2 e⁻", "ωB97M-V": 11.95, "PBE0-D3(BJ)": 12.01, "r²SCAN-D4": 11.98, "B2GP-PLYP-D3(BJ)": 11.83, "CCSD(T)": 11.93}, {"member": "e⁻ + AlH2(SiMe3) → AlH2⁺ + SiMe3 + 2 e⁻", "ωB97M-V": 9.95, "PBE0-D3(BJ)": 10.01, "r²SCAN-D4": 9.96, "B2GP-PLYP-D3(BJ)": 9.94, "CCSD(T)": 10.05}, {"member": "e⁻ + GaH2(SiMe3) → GaH2⁺ + SiMe3 + 2 e⁻", "ωB97M-V": 9.94, "PBE0-D3(BJ)": 9.9, "r²SCAN-D4": 9.93, "B2GP-PLYP-D3(BJ)": 9.92, "CCSD(T)": 9.98}, {"member": "e⁻ + InH2(SiMe3) → InH2⁺ + SiMe3 + 2 e⁻", "ωB97M-V": 9.39, "PBE0-D3(BJ)": 9.29, "r²SCAN-D4": 9.25, "B2GP-PLYP-D3(BJ)": 9.35, "CCSD(T)": 9.37}, {"member": "e⁻ + SiH2(SiMe3) → SiH2⁺ + SiMe3 + 2 e⁻", "ωB97M-V": 11.5, "PBE0-D3(BJ)": 11.65, "r²SCAN-D4": 11.63, "B2GP-PLYP-D3(BJ)": 11.5, "CCSD(T)": 11.64}, {"member": "e⁻ + PH2(SiMe3) → PH2⁺ + SiMe3 + 2 e⁻", "ωB97M-V": 12.97, "PBE0-D3(BJ)": 13.13, "r²SCAN-D4": 13.17, "B2GP-PLYP-D3(BJ)": 12.96, "CCSD(T)": 13.0}, {"member": "e⁻ + AsH2(SiMe3) → AsH2⁺ + SiMe3 + 2 e⁻", "ωB97M-V": 12.3, "PBE0-D3(BJ)": 12.4, "r²SCAN-D4": 12.47, "B2GP-PLYP-D3(BJ)": 12.29, "CCSD(T)": 12.27}, {"member": "e⁻ + SbH2(SiMe3) → SbH2⁺ + SiMe3 + 2 e⁻", "ωB97M-V": 11.28, "PBE0-D3(BJ)": 11.32, "r²SCAN-D4": 11.32, "B2GP-PLYP-D3(BJ)": 11.23, "CCSD(T)": 11.17}], "agreement": {"margin": 0.05, "all methods": {"on_each_member's_sign": {"agree": 8, "disagree": 0}, "on_each_pair's_order": {"agree": 27, "disagree": 0, "too_close_to_tell": 1}}, "PBE0-D3(BJ) against ωB97M-V": {"on_each_member's_sign": {"agree": 8, "disagree": 0}, "on_each_pair's_order": {"agree": 27, "disagree": 0, "too_close_to_tell": 1}, "mean_difference": 0.0538, "mean_absolute_difference_as_percent_of_the_mean_size": 0.8, "mean_absolute_difference_in_changes_between_members_as_percent_of_their_mean_size": 6.8}, "r²SCAN-D4 against ωB97M-V": {"on_each_member's_sign": {"agree": 8, "disagree": 0}, "on_each_pair's_order": {"agree": 27, "disagree": 0, "too_close_to_tell": 1}, "mean_difference": 0.0538, "mean_absolute_difference_as_percent_of_the_mean_size": 0.8, "mean_absolute_difference_in_changes_between_members_as_percent_of_their_mean_size": 8.5}, "B2GP-PLYP-D3(BJ) against ωB97M-V": {"on_each_member's_sign": {"agree": 8, "disagree": 0}, "on_each_pair's_order": {"agree": 27, "disagree": 0, "too_close_to_tell": 1}, "mean_difference": -0.0325, "mean_absolute_difference_as_percent_of_the_mean_size": 0.3, "mean_absolute_difference_in_changes_between_members_as_percent_of_their_mean_size": 2.6}, "CCSD(T) against ωB97M-V": {"on_each_member's_sign": {"agree": 8, "disagree": 0}, "on_each_pair's_order": {"agree": 27, "disagree": 0, "too_close_to_tell": 1}, "mean_difference": 0.0163, "mean_absolute_difference_as_percent_of_the_mean_size": 0.5, "mean_absolute_difference_in_changes_between_members_as_percent_of_their_mean_size": 6.1}}}, {"quantity": "the threshold at 0 K of dissociative attachment, with the electron on what remains, in eV", "methods_and_checks": ["A threshold is the least energy that an electron has to bring for the parts at rest, with no barrier or resonance calculated, and a negative one means that the step gives out energy. Single points in PySCF, in a triple-zeta basis with diffuse functions (quadruple zeta for CCSD(T)), on ωB97X-D3(BJ) structures, with a shared spin–orbit shift and, unless the value is vertical, zero-point energy. A member may never have been made. Each ion has the lowest form that any start reached. Other isomers weren't searched for, and may lie lower. Thresholds of attachment aren't checked against measurements."], "members": [{"member": "e⁻ + BH2(SiMe3) → BH2⁻ + SiMe3", "note": "The singlet of BH2⁻ lies too close to its triplet to be sure of its spin.", "ωB97M-V": 3.53, "PBE0-D3(BJ)": 3.18, "r²SCAN-D4": 2.95, "B2GP-PLYP-D3(BJ)": 3.47, "CCSD(T)": 3.46}, {"member": "e⁻ + AlH2(SiMe3) → AlH2⁻ + SiMe3", "ωB97M-V": 1.88, "PBE0-D3(BJ)": 1.8, "r²SCAN-D4": 1.74, "B2GP-PLYP-D3(BJ)": 1.95, "CCSD(T)": 1.84}, {"member": "e⁻ + GaH2(SiMe3) → GaH2⁻ + SiMe3", "ωB97M-V": 1.8, "PBE0-D3(BJ)": 1.74, "r²SCAN-D4": 1.66, "B2GP-PLYP-D3(BJ)": 1.89, "CCSD(T)": 1.79}, {"member": "e⁻ + InH2(SiMe3) → InH2⁻ + SiMe3", "ωB97M-V": 1.37, "PBE0-D3(BJ)": 1.26, "r²SCAN-D4": 1.14, "B2GP-PLYP-D3(BJ)": 1.39, "CCSD(T)": 1.28}, {"member": "e⁻ + SiH2(SiMe3) → SiH2⁻ + SiMe3", "ωB97M-V": 1.48, "PBE0-D3(BJ)": 1.47, "r²SCAN-D4": 1.38, "B2GP-PLYP-D3(BJ)": 1.57, "CCSD(T)": 1.46}, {"member": "e⁻ + PH2(SiMe3) → PH2⁻ + SiMe3", "ωB97M-V": 2.06, "PBE0-D3(BJ)": 1.99, "r²SCAN-D4": 1.89, "B2GP-PLYP-D3(BJ)": 2.06, "CCSD(T)": 2.0}, {"member": "e⁻ + AsH2(SiMe3) → AsH2⁻ + SiMe3", "ωB97M-V": 1.8, "PBE0-D3(BJ)": 1.74, "r²SCAN-D4": 1.64, "B2GP-PLYP-D3(BJ)": 1.81, "CCSD(T)": 1.7}, {"member": "e⁻ + SbH2(SiMe3) → SbH2⁻ + SiMe3", "ωB97M-V": 1.33, "PBE0-D3(BJ)": 1.29, "r²SCAN-D4": 1.17, "B2GP-PLYP-D3(BJ)": 1.37, "CCSD(T)": 1.25}], "agreement": {"margin": 0.05, "all methods": {"on_each_member's_sign": {"agree": 8, "disagree": 0}, "on_each_pair's_order": {"agree": 25, "disagree": 0, "too_close_to_tell": 3}}, "PBE0-D3(BJ) against ωB97M-V": {"on_each_member's_sign": {"agree": 8, "disagree": 0}, "on_each_pair's_order": {"agree": 26, "disagree": 0, "too_close_to_tell": 2}, "mean_difference": -0.0975, "mean_absolute_difference_as_percent_of_the_mean_size": 5.1, "mean_absolute_difference_in_changes_between_members_as_percent_of_their_mean_size": 14.0}, "r²SCAN-D4 against ωB97M-V": {"on_each_member's_sign": {"agree": 8, "disagree": 0}, "on_each_pair's_order": {"agree": 26, "disagree": 0, "too_close_to_tell": 2}, "mean_difference": -0.21, "mean_absolute_difference_as_percent_of_the_mean_size": 11.0, "mean_absolute_difference_in_changes_between_members_as_percent_of_their_mean_size": 19.5}, "B2GP-PLYP-D3(BJ) against ωB97M-V": {"on_each_member's_sign": {"agree": 8, "disagree": 0}, "on_each_pair's_order": {"agree": 26, "disagree": 0, "too_close_to_tell": 2}, "mean_difference": 0.0325, "mean_absolute_difference_as_percent_of_the_mean_size": 2.5, "mean_absolute_difference_in_changes_between_members_as_percent_of_their_mean_size": 8.5}, "CCSD(T) against ωB97M-V": {"on_each_member's_sign": {"agree": 8, "disagree": 0}, "on_each_pair's_order": {"agree": 25, "disagree": 0, "too_close_to_tell": 3}, "mean_difference": -0.0587, "mean_absolute_difference_as_percent_of_the_mean_size": 3.1, "mean_absolute_difference_in_changes_between_members_as_percent_of_their_mean_size": 5.5}}}]}